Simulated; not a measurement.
{"formula": "Ti3SnO7", "space_group": "P2_1/m", "property": "point defect", "of": {"defect": "O vacancy", "site": ["O", "2e", 0.3422, 0.25, 0.4505]}, "method": {"name": "HSE06 supercell at one k-point, with the atoms held where r²SCAN left them after a search in PBEsol, and corrected for its size", "program": "VASP 6.6.1, with our DFT code for the band gap and the permittivities, and pydefect 0.10.1 for the correction", "known_error": "Seven anion vacancies' levels were 0.5 eV from measured ones on average."}, "notes": ["VASP then ran HSE06 on four of the defect's structures and on the perfect cell, with the atoms held. Those are the states that were stable in r²SCAN or might become so, and the hybrid hasn't tested any other charge. The valence-band top is the perfect cell's highest level, moved by r²SCAN's step from its k-point to the true top, and the gap of 2.5 eV is HSE06's by our DFT code. These values leave out spin–orbit coupling, which hardly changes the ground state's gap.", "In such a compound of Ti, HSE06's gap may be too wide as well as too narrow, and the levels' depths err with it.", "The remaining notes are on the crystal's structure and ground state.", "The gap in r²SCAN is typically 20 to 30% too narrow, by our tests."], "caution": "Some of these results are doubtful; see the notes after them.", "structure": {"cell": {"a": 6.561, "b": 3.779, "c": 10.748, "beta": 97.94}, "sites": [["Ti", "2e", 0.0485, 0.25, 0.3951], ["Ti", "2e", 0.1942, 0.25, 0.0649], ["Ti", "2e", 0.7497, 0.25, 0.156], ["Sn", "2e", 0.5007, 0.25, 0.6385], ["O", "2e", 0.0688, 0.25, 0.2169], ["O", "2e", 0.2397, 0.25, 0.8818], ["O", "2e", 0.3422, 0.25, 0.4505], ["O", "2e", 0.458, 0.25, 0.1235], ["O", "2e", 0.7484, 0.25, 0.3271], ["O", "2e", 0.8567, 0.25, 0.9806], ["O", "2e", 0.9684, 0.25, 0.5727]], "relaxed_in": "r²SCAN", "starting_structure": "a guess, made by putting other elements into another crystal's structure, and relaxing or resizing it with learned potentials"}, "values": {"host_band_gap_eV": 2.53, "stable_charges": [2, 0], "further_charges_may_be_stable": true, "transition_levels": [{"charges": "+2/0", "above_valence_band_eV": 2.08, "below_conduction_band_eV": 0.45}]}, "ground_state": {"method": "r²SCAN", "program": "our DFT code", "energy_above_hull_meV_per_atom": 36, "magnetic_order": "none"}, "notes_on_the_results": {"notes": ["By its imaginary polar vibration the perfect crystal would distort at 0 K, and these numbers are for the undistorted form.", "Charges from +2 to 0 were calculated, in a supercell of 88 atoms whose images lie 10.0 Å apart. There, at one mean-value k-point, away from Γ, VASP relaxed nine defect structures with PBEsol, and then, with r²SCAN, the best at each charge that the defect held. A relaxation stops, often at its first step in the second functional, once it is predicted to gain under 4 meV more in the first or 8 meV in the second, and that gain is counted. One that runs out of steps may have up to 50 meV left. The size correction (after Kumagai and Oba) uses a static permittivity taken as 35 to over 200 by axis. In our DFT code's perturbation theory with r²SCAN a polar vibration is imaginary, at 79i cm⁻¹, so the crystal has no static permittivity of its own, and that vibration is taken as real and very soft. Of three sites it is on the one that is lowest at a charge of +2, by 0.80 and 2.05 eV in PBEsol. Its other charges were started only there, and on another site its levels may differ. Of the seven sites that O has, only three were calculated.", "As the Fermi level rises through the gap, the defect's charge goes from +2 to 0. (+2/0) lies 2.08 eV above the valence-band top and 0.45 eV below the conduction-band bottom. It takes more than one electron at once (negative U), and there the charge +1 lies 0.17 eV higher. No negative state was found to be stable in the gap.", "Counting from the valence-band top, the study from r²SCAN's energies, in the same gap, has (+2/0) at 1.96 eV.", "At a charge of +2, its nearest Ti (at first 1.94 Å away) moves about 0.3 Å outwards, and its nearest Sn (at first 2.14 Å away) moves about 0.45 Å outwards. At a charge of 0, its nearest Ti (at first 1.94 Å away) moves about 0.1 Å outwards, and its nearest Sn (at first 2.14 Å away) moves about 0.25 Å inwards.", "No run was made at a negative charge, since the search stops where PBEsol shows no level of the defect's own for more electrons, so such a state isn't ruled out."]}, "run_times": {"this_property": ["Our DFT code, r²SCAN single point (22 atoms, 36 k-points): 12 s on 4 vCPUs (AMD EPYC).", "Our DFT code, HSE06 single point with band energies (22 atoms, 36 k-points, bands at 6 k-points): 2.9 min on 16 vCPUs (AMD EPYC).", "Our DFT code, r²SCAN single point with band energies (22 atoms, 80 k-points, bands at 4 k-points): 16 s on 4 vCPUs (AMD EPYC).", "Our DFT code, r²SCAN DFPT Γ-point phonons, permittivity and Born charges with their ground state (22 atoms, 60 k-points, further k-points of its own for the field's response): 73 s on 16 vCPUs (AMD EPYC).", "pydefect, finite-size charge corrections, 14 runs: 2 to 8 s each on 4 vCPUs (AMD EPYC), summing to 50 s.", "Its runs, timed or not, include those on the perfect crystal, and the semilocal search for the defect's structures."]}}